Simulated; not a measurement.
{"material": "amorphous SiO₂/largely crystalline HfO₂ with an oxide layer of 50% Dy and 50% Ta", "family": "dipole layers between amorphous silica and largely crystalline hafnia", "design": {"dopant": "Ta", "codopant": "Dy", "share": 50}, "added_cations_1e14_per_cm2": {"Dy": 3.63, "Ta": 3.63}, "method": "Learned potentials made this structure. NEP89 quenched the two films, and PET-MAD relaxed them, and then, with every mass set to 25 u, melted the middle of the stack at 5000 K, held it at 3200 K for 4.5 ps, cooled it to 1400 K in 9 ps and then to 100 K, and relaxed it. r²SCAN in our DFT code at 500 eV (PAW, Γ point, dipole correction) then relaxed it for up to 12 steps, towards 0.12 eV/Å. Atoms tagged 0 stayed where the potentials put them, and those tagged 2 moved as one body. The undoped stacks' and crystalline oxides' values were calculated beforehand in our DFT code, with the same PAW files. A threshold shift is the vacuum step of a blank, which is the same stack with a layer of HfO₂, less this stack's. The learned potential is poor for open 4f shells, so it melted Y in place of Dy, and only the DFT relaxation tells the two apart. There Dy is trivalent, with its 4f electrons held in the core, so their levels are left out of the gap.", "check_against_measurements": "This method missed its check: for six elements, differences between mean shifts were 0.32 V off, where 0.25 was allowed and predicting no change gives 0.44. That supports a large change's direction, and not its size. The other quantities are unchecked. Measured with Dy alone, in other stacks: about −0.25 V from a 1 nm cap, of which an unknown share reached the interface (Van Elshocht et al., Journal of Vacuum Science and Technology B 27, 209, 2009).", "limits": "There is no silicon channel, gate metal or fixed charge, and the layer was put at the interface by hand. The potentials have no explicit long-range electrostatics. PET-MAD's energies favour large dipoles more than r²SCAN's do, so it probably exaggerates differences between layers. The slab's free faces can set its gap. The melt's height is fixed by an assumed volume for each oxide, which the added thickness mostly repeats.", "note": "This is one small glass. Its step scatters from glass to glass by 0.6 to 1.2 V, depending on the layer, so only the mean of many is a prediction. A state's shares are as our DFT code divides it among the atoms, and another division would give other shares.", "caution": "Some of these results are doubtful; see the notes after them.", "zero_of_the_shifts": "The blank only adds HfO₂ to HfO₂, which should shift nothing, yet its vacuum step lies 0.26 ± 0.05 V from that of the stack with no layer, for an unknown cause. So the zero of these shifts is unsure by about that much, and those from the blank were mostly more negative than the measured ones. This layer's mean shift is negative from the blank and positive from the stack with no layer, so the calculation doesn't show which way it moves a threshold.", "threshold_shift_of_all_cells_V": {"mean": -0.116, "standard_error": 0.074, "cells": 128, "mean_from_the_stack_with_no_layer": 0.149}, "r2SCAN": {"vacuum_step_hafnia_less_silica_eV": -3.634, "slab_gap_eV": 1.72, "highest_filled_state_shares": {"O": 0.95, "Si": 0.03, "Hf": 0.0, "Ta": 0.0, "Dy": 0.01}, "lowest_empty_state_shares": {"O": 0.34, "Si": 0.0, "Hf": 0.11, "Ta": 0.55, "Dy": 0.0}, "threshold_shift_V": 2.866, "largest_force_left_eV_per_angstrom": 0.105, "dopants": {"Dy": {"effective_coordination_number": 5.02, "oxygen_bond_angstrom": 2.236, "share_of_its_oxygens_on_Si": 0.29, "share_of_its_oxygens_on_Hf": 0.57}, "Ta": {"effective_coordination_number": 4.27, "oxygen_bond_angstrom": 1.901, "share_of_its_oxygens_on_Si": 0.06, "share_of_its_oxygens_on_Hf": 0.78}}, "Si_O_Si_bridges": 45, "oxygens_on_one_Si": 7, "O_O_bonds": 0}, "structure_from_the_learned_potentials": {"cell_angstrom": [10.5, 10.5, 30.0], "elements": "O Si Si O O Si Si O O Si O O O O O O Si Si O O O O O Si O O O O O Si O O Si Si Si O O O O O Si O Si O O Si O Si O O O O O O Si Si Si O Si O Si O O O O O Si Si Si O O O O O Hf O O O O O Hf O Hf O Hf O O O O Hf O O O O O Hf O Hf Hf O Hf O O Hf Hf O O O O Hf O O Hf O O Hf Hf O Hf Hf O Hf Hf O O O Hf O O O O Hf O Hf O O Hf Hf O O O O O O Ta Ta Ta O O O O O O Dy Ta O Dy O O O O O Dy O O O O Dy", "tags": "100010010110110111110011000011111010011100101100100110011100101100100111222212212121221211222221122221211212112212211212111111212112211222111111111111111111111111111111", "positions_angstrom": [[0.518, 4.107, 10.519], [0.858, 0.258, 6.776], [0.683, 7.931, 6.428], [0.767, 7.976, 8.058], [5.414, 3.162, 15.114], [5.648, 7.048, 6.683], [1.409, 3.101, 6.841], [3.34, 7.395, 13.437], [6.904, 7.275, 5.63], [3.064, 1.476, 12.122], [1.067, 9.832, 15.085], [8.52, 2.298, 8.303], [3.622, 2.523, 13.256], [4.378, 0.761, 11.463], [2.857, 6.079, 8.148], [2.116, 0.41, 12.924], [4.068, 6.768, 11.91], [5.049, 2.052, 13.999], [10.114, 7.192, 11.195], [1.668, 8.861, 10.547], [10.346, 3.455, 6.583], [1.143, 9.414, 5.894], [10.175, 1.172, 13.954], [0.167, 8.695, 11.27], [4.306, 6.373, 6.027], [8.108, 4.556, 7.082], [7.948, 8.412, 7.715], [8.141, 2.042, 5.83], [6.204, 2.071, 12.811], [7.697, 2.615, 9.689], [8.751, 5.151, 11.66], [2.612, 6.507, 11.053], [6.415, 8.694, 11.218], [8.178, 8.204, 6.094], [6.003, 1.005, 11.612], [1.36, 10.481, 8.299], [1.685, 6.778, 5.9], [2.142, 2.103, 10.958], [6.294, 9.23, 9.697], [4.619, 5.436, 12.692], [8.206, 0.493, 6.384], [6.148, 6.028, 7.831], [9.744, 3.88, 11.514], [6.993, 0.261, 7.479], [5.094, 8.182, 12.029], [0.721, 10.5, 13.632], [1.627, 2.932, 8.428], [8.802, 3.104, 6.907], [9.968, 9.448, 9.965], [5.395, 8.51, 7.412], [6.852, 3.969, 9.333], [8.81, 2.723, 10.863], [4.789, 6.453, 10.245], [9.749, 0.4, 6.898], [2.838, 5.842, 6.554], [1.864, 3.359, 9.971], [8.677, 6.528, 10.83], [3.338, 4.53, 16.885], [6.639, 9.308, 8.147], [1.596, 1.596, 6.208], [10.103, 2.757, 14.383], [2.412, 4.269, 6.268], [6.717, 10.085, 12.031], [6.626, 1.526, 10.206], [9.667, 7.594, 5.905], [8.064, 9.692, 5.389], [3.372, 5.86, 9.727], [0.899, 9.18, 9.149], [7.376, 5.182, 8.399], [8.398, 6.11, 9.278], [10.299, 3.529, 12.975], [3.194, 4.252, 9.932], [4.597, 6.551, 22.8], [4.267, 8.3, 24.61], [3.118, 10.051, 24.184], [7.076, 4.801, 24.564], [2.166, 1.16, 16.882], [9.52, 8.304, 24.608], [7.118, 10.054, 22.605], [1.3, 6.067, 14.968], [0.455, 1.301, 23.078], [0.733, 8.494, 20.976], [5.711, 4.8, 23.086], [6.378, 7.263, 18.637], [3.121, 3.05, 24.182], [1.824, 4.806, 24.561], [8.757, 3.176, 18.901], [7.124, 6.545, 22.603], [0.798, 4.676, 20.954], [7.441, 9.966, 20.616], [4.594, 3.051, 22.791], [4.593, 10.054, 22.8], [9.846, 6.554, 22.795], [1.822, 1.301, 24.55], [9.519, 4.806, 24.611], [2.063, 10.038, 20.484], [3.195, 8.157, 20.748], [8.374, 6.551, 24.188], [5.71, 1.303, 23.089], [9.517, 1.297, 24.606], [8.373, 3.052, 24.193], [3.811, 6.506, 19.017], [1.869, 3.055, 22.598], [2.124, 2.901, 20.491], [1.842, 3.186, 17.009], [7.125, 3.051, 22.606], [3.284, 1.255, 20.739], [9.845, 3.055, 22.802], [0.686, 1.254, 20.852], [6.9, 6.804, 16.653], [9.839, 10.051, 22.79], [7.078, 8.301, 24.556], [10.027, 4.777, 19.315], [1.869, 10.048, 22.597], [1.874, 6.55, 22.598], [9.799, 1.332, 19.078], [7.396, 6.522, 20.41], [4.264, 1.305, 24.61], [4.725, 8.301, 19.34], [3.121, 6.55, 24.186], [6.138, 9.984, 19.008], [4.767, 1.252, 19.242], [7.307, 3.179, 20.479], [3.414, 2.797, 18.736], [3.269, 4.661, 20.48], [8.709, 1.184, 17.168], [0.46, 4.805, 23.083], [8.763, 3.163, 15.156], [1.826, 8.303, 24.555], [8.555, 4.829, 20.784], [5.904, 8.307, 20.971], [8.373, 10.05, 24.187], [7.075, 1.305, 24.565], [4.562, 4.592, 18.527], [8.453, 8.232, 20.77], [4.266, 4.797, 24.605], [0.459, 8.304, 23.08], [5.707, 8.302, 23.086], [5.928, 2.999, 18.982], [5.952, 1.267, 20.917], [6.029, 4.91, 20.778], [8.876, 6.381, 18.805], [0.861, 10.175, 18.719], [0.802, 2.889, 18.855], [7.336, 10.408, 17.415], [0.098, 6.393, 16.228], [2.376, 6.371, 20.546], [5.43, 6.966, 15.389], [5.958, 1.136, 17.184], [8.671, 9.942, 18.873], [7.566, 7.58, 11.356], [0.563, 8.072, 17.065], [1.068, 6.454, 19.272], [7.106, 3.057, 16.462], [1.83, 9.816, 16.785], [4.895, 0.509, 14.463], [3.763, 5.535, 14.56], [0.022, 9.352, 12.725], [0.341, 4.856, 17.325], [0.929, 3.061, 15.306], [3.57, 9.973, 18.97], [3.39, 9.003, 16.384], [10.09, 8.22, 19.184], [8.733, 6.433, 15.845], [7.195, 8.913, 16.361], [8.462, 1.299, 20.575], [6.198, 4.98, 17.301], [4.628, 8.871, 14.335]]}, "structure_after_r2SCAN": {"cell_angstrom": [10.5, 10.5, 30.0], "elements": "O Si Si O O Si Si O O Si O O O O O O Si Si O O O O O Si O O O O O Si O O Si Si Si O O O O O Si O Si O O Si O Si O O O O O O Si Si Si O Si O Si O O O O O Si Si Si O O O O O Hf O O O O O Hf O Hf O Hf O O O O Hf O O O O O Hf O Hf Hf O Hf O O Hf Hf O O O O Hf O O Hf O O Hf Hf O Hf Hf O Hf Hf O O O Hf O O O O Hf O Hf O O Hf Hf O O O O O O Ta Ta Ta O O O O O O Dy Ta O Dy O O O O O Dy O O O O Dy", "tags": "100010010110110111110011000011111010011100101100100110011100101100100111222212212121221211222221122221211212112212211212111111212112211222111111111111111111111111111111", "positions_angstrom": [[0.526, 4.099, 10.495], [0.858, 0.258, 6.776], [0.683, 7.931, 6.428], [0.767, 7.976, 8.058], [5.468, 2.944, 15.114], [5.648, 7.048, 6.683], [1.409, 3.101, 6.841], [3.467, 7.281, 13.4], [6.904, 7.275, 5.63], [3.085, 1.414, 12.065], [1.18, 9.69, 14.978], [8.52, 2.298, 8.303], [3.648, 2.408, 13.256], [4.404, 0.709, 11.407], [2.857, 6.079, 8.148], [2.125, 0.328, 12.816], [4.172, 6.677, 11.819], [5.065, 1.877, 13.972], [10.218, 7.057, 11.133], [1.712, 8.819, 10.516], [10.346, 3.455, 6.583], [1.143, 9.414, 5.894], [10.17, 0.98, 13.845], [0.234, 8.565, 11.234], [4.306, 6.373, 6.027], [8.108, 4.556, 7.082], [7.948, 8.412, 7.715], [8.141, 2.042, 5.83], [6.226, 1.958, 12.806], [7.693, 2.611, 9.67], [8.782, 5.109, 11.706], [2.681, 6.489, 11.038], [6.51, 8.643, 11.191], [8.178, 8.204, 6.094], [6.031, 0.938, 11.567], [1.36, 10.481, 8.299], [1.685, 6.778, 5.9], [2.166, 2.1, 10.945], [6.32, 9.208, 9.703], [4.727, 5.321, 12.556], [8.206, 0.493, 6.384], [6.148, 6.028, 7.831], [9.762, 3.835, 11.48], [6.993, 0.261, 7.479], [5.212, 8.067, 11.993], [0.772, 10.354, 13.534], [1.627, 2.932, 8.428], [8.802, 3.104, 6.907], [9.984, 9.384, 10.004], [5.395, 8.51, 7.412], [6.852, 3.969, 9.333], [8.802, 2.7, 10.85], [4.838, 6.397, 10.174], [9.749, 0.4, 6.898], [2.838, 5.842, 6.554], [1.874, 3.354, 9.953], [8.747, 6.459, 10.822], [3.476, 4.305, 16.707], [6.639, 9.308, 8.147], [1.596, 1.596, 6.208], [10.18, 2.564, 14.257], [2.412, 4.269, 6.268], [6.747, 10.03, 12.03], [6.648, 1.489, 10.182], [9.667, 7.594, 5.905], [8.064, 9.692, 5.389], [3.394, 5.838, 9.689], [0.899, 9.18, 9.149], [7.376, 5.182, 8.399], [8.426, 6.065, 9.285], [10.37, 3.399, 12.902], [3.207, 4.238, 9.926], [4.754, 6.236, 22.516], [4.424, 7.985, 24.326], [3.276, 9.736, 23.9], [7.233, 4.486, 24.28], [2.42, 0.895, 16.722], [9.678, 7.989, 24.324], [7.276, 9.739, 22.321], [1.451, 5.768, 14.712], [0.612, 0.986, 22.794], [0.895, 8.185, 20.703], [5.869, 4.485, 22.802], [6.556, 7.018, 18.373], [3.279, 2.735, 23.898], [1.981, 4.491, 24.276], [8.9, 2.875, 18.618], [7.282, 6.23, 22.319], [0.933, 4.34, 20.68], [7.59, 9.643, 20.327], [4.752, 2.736, 22.507], [4.75, 9.738, 22.516], [10.003, 6.239, 22.511], [1.98, 0.986, 24.266], [9.677, 4.491, 24.327], [2.219, 9.752, 20.219], [3.366, 7.876, 20.481], [8.532, 6.236, 23.904], [5.867, 0.988, 22.805], [9.675, 0.982, 24.322], [8.53, 2.737, 23.909], [3.98, 6.218, 18.774], [2.026, 2.74, 22.314], [2.279, 2.608, 20.216], [2.03, 2.903, 16.772], [7.282, 2.736, 22.322], [3.433, 0.96, 20.485], [10.002, 2.74, 22.518], [0.84, 0.95, 20.593], [7.063, 6.518, 16.394], [9.996, 9.736, 22.506], [7.236, 7.986, 24.272], [10.179, 4.465, 19.031], [2.026, 9.733, 22.313], [2.031, 6.235, 22.314], [9.937, 1.028, 18.778], [7.549, 6.22, 20.115], [4.421, 0.99, 24.326], [4.875, 8.018, 19.049], [3.279, 6.235, 23.902], [6.287, 9.682, 18.734], [4.916, 0.964, 18.963], [7.476, 2.872, 20.198], [3.591, 2.529, 18.519], [3.421, 4.378, 20.251], [8.866, 0.87, 16.911], [0.617, 4.49, 22.799], [8.899, 3.024, 15.091], [1.983, 7.988, 24.271], [8.704, 4.523, 20.509], [6.052, 8.004, 20.692], [8.53, 9.735, 23.902], [7.233, 0.99, 24.281], [4.729, 4.319, 18.288], [8.612, 7.915, 20.506], [4.423, 4.482, 24.321], [0.616, 7.99, 22.796], [5.865, 7.987, 22.802], [6.104, 2.693, 18.716], [6.102, 0.949, 20.642], [6.178, 4.61, 20.506], [9.03, 6.078, 18.544], [1.003, 9.882, 18.47], [0.95, 2.581, 18.585], [7.475, 10.103, 17.132], [0.258, 6.114, 15.968], [2.542, 6.092, 20.273], [5.534, 6.67, 15.258], [6.098, 0.834, 16.964], [8.813, 9.62, 18.598], [7.691, 7.57, 11.357], [0.76, 7.761, 16.833], [1.218, 6.157, 19.029], [7.231, 2.79, 16.341], [2.031, 9.563, 16.608], [4.883, 0.336, 14.403], [3.824, 5.358, 14.382], [0.079, 9.152, 12.716], [0.507, 4.59, 17.086], [1.056, 2.766, 15.135], [3.712, 9.693, 18.722], [3.576, 8.702, 16.231], [10.242, 7.916, 18.91], [8.903, 6.203, 15.59], [7.277, 8.642, 16.045], [8.614, 0.988, 20.28], [6.406, 4.724, 17.15], [4.848, 8.666, 14.229]]}, "notes_on_the_results": {"known_limit": "Where our DFT code holds a lanthanide's 4f shell in the core, it uses pslibrary's PAW files with an added f projector. That projector was set by agreement with VASP, so a repeat in VASP isn't wholly independent. "}, "run_times": ["melt and quench of 2 cells with the learned potential PET-MAD, 64 runs (168 atoms): 2,017 to 6,355 s each on 4 vCPUs (AMD EPYC, Intel Xeon).", "r²SCAN relaxation in our DFT code, 128 runs (168 atoms): 111 to 1,017 s each on 16 vCPUs (AMD EPYC, Intel Xeon).", "HSE06 single point in our DFT code, 4 runs (168 atoms): 610 to 1,222 s each on 16 vCPUs (AMD EPYC, Intel Xeon)."]}